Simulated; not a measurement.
{"step": "PF2* → PF* + F*", "face": "IrSi(011)", "about": "Part of a network of reactions for the thermal atomic layer deposition of IrSi on itself. The slab was cut from the crystal at rev-vdW-DF2's lattice (a = 5.556, b = 3.295, c = 6.265 Å), and is 7.4 Å thick, with its lowest 50% of atoms held and Si outermost. In rev-vdW-DF2 it had the lowest surface energy, by only 1 to 3%, of 38 endings of 9 low-index faces that aren't polar, each in its smallest cell, at chemical potentials midway between those of the film's equilibria with its two neighbouring solids. In rev-vdW-DF2's tests of this slab with Cl, CO and an adatom, a finer k-mesh than the energies' moved an energy of adsorption by up to 0.03 eV (1.6%), and more held layers by 0.07 eV (4.1%), where the percentages are of those energies' mean size.", "method": "Plane-wave PAW DFT in our DFT code. rev-vdW-DF2 made the structures and vibrations, from starts that learned potentials proposed, and r²SCAN+rVV10, optB88-vdW and RPBE are single points on those structures. optB88-vdW is close kin to rev-vdW-DF2, so their agreement shows little, and RPBE has no dispersion, so it binds large fragments too weakly. A star marks what is adsorbed. Each fragment is alone in its cell on a clean face, where a film that grows is crowded and rough. Energies are electronic, with no zero-point energy unless they say so. The slab is Ir48Si48, with its lowest 48 atoms held, in a cell of 1.57 nm² by 22.5 Å, with a dipole correction. Its k-mesh is 2×2 shifted for structures and 2×2 shifted for energies, which are extrapolated from a Gaussian smearing of 0.2 eV. Each energy had a search for lower electronic states. rev-vdW-DF2's also tested for a magnet, and the other methods have spin only where it found one. Wavenumbers are with the slab held still, so by the reduced mass the stretch of a bond to one of its atoms is too low, by up to about half where that atom is much the lighter. Reactants and products are each at their lowest found, and apart, from runs that aren't among those timed here. Atoms count as bonded within 1.22 times the sum of their covalent radii plus 0.1 Å, and hollows of different stacking aren't told apart.", "search": "The learned potential PET-MAD began 18 scans and 40 guesses with the bonds half made, and refined the lowest, which it also tried at 24 other places. Another learned potential climbed from 32 copies of the lowest tops. DFT tried 2 of the lowest paths, and a lower one may exist. Moves between sites and conformers are taken to be faster than the step. One calculator jumped between all these structures, which is the likely cause of any warning on its trajectory's energy.", "known_errors": ["Against 15 barriers of small molecules on Ru, Rh, Ir and NiAl, derived from measurements (three are those of functionals that match molecular beams, one of them RPBE), the mean absolute error was 0.41 eV (46% of the mean size) in rev-vdW-DF2, 0.50 (55%) in r²SCAN+rVV10, 0.35 (39%) in optB88-vdW and 0.16 (18%) in RPBE. On average rev-vdW-DF2 put the 7 from the gas 0.56 eV (77%) too low, the 5 splittings on the surface 0.29 eV (31%) too low and the 3 recombinations 0.28 eV (22%) too high. In rev-vdW-DF2, 29 differences between them of over 0.2 eV (0.87 on average) were 58% off, and 86% had the right sign. So rev-vdW-DF2 missed our pass mark (0.2 eV and 25%, with differences under 50% off and 85% right in sign). RPBE met it. Trends between faces are barely tested. No measured case had a halogen, a precursor or a large ligand, or was on Mo or a silicide.", "A random 162 steps were searched again on PET-MAD alone, about three times as hard and from another seed. In rev-vdW-DF2 its top was over 0.1 eV lower (about 14% of a typical barrier) in 24, and that much higher in 11. Only 10 of the lower ones were converged saddles that lead to the products, and those were at most 0.5 eV lower.", "As a test of the program alone, VASP made r²SCAN+rVV10 single points on the same structures for 1099 steps of smaller fragments without spin. Its barriers differed from our DFT code's by a mean 0.004 eV (0.6% of their mean size), and by at most 0.03."], "outcome": "The top is a saddle that was converged on DFT's forces, with a negative curvature along its mode. DFT relaxations from its two sides gave the structures before and after it. Those could stop at 0.05 eV/Å, so either may be a shelf and no true minimum.", "top_above_the_reactants_eV": {"rev-vdW-DF2": 0.38, "r²SCAN+rVV10": 0.51, "optB88-vdW": 0.39, "RPBE": 0.45, "range": "0.13 eV, 30% of their mean size (0.13 eV without RPBE)"}, "reaction_energy_eV": {"rev-vdW-DF2": -0.94, "r²SCAN+rVV10": -0.95, "optB88-vdW": -0.93, "RPBE": -0.95, "range": "0.02 eV, 2% of their mean size (0.02 eV without RPBE)", "signs": "agree"}, "rates": {"about": "By transition-state theory, at kT/h over the highest in free energy of the top and the two sides, with no tunnelling, diffusion or count of equivalent paths. Where two fragments meet, a constant is per site, and is to be multiplied by both coverages. The adsorbate's atoms vibrate harmonically on a rigid slab, with imaginary modes and those under 50 cm⁻¹ raised to that, which understates the entropy of what is loosely bound.", "°C": [200, 300, 400], "forward": {"rev-vdW-DF2_zero_point_change_to_the_top_eV": -0.04, "rev-vdW-DF2_prefactor_over_the_top_at_300_°C_per_s": "4.3e+12", "log10_rate_constant_per_s": {"rev-vdW-DF2": [9.0, 9.6, 10.1], "r²SCAN+rVV10": [7.6, 8.5, 9.2], "optB88-vdW": [8.8, 9.5, 10.0], "RPBE": [8.3, 9.1, 9.6], "range": [1.4, 1.1, 0.9], "range_without_RPBE": [1.4, 1.1, 0.9]}}, "backward": {"rev-vdW-DF2_zero_point_change_to_the_top_eV": -0.01, "rev-vdW-DF2_prefactor_over_the_top_at_300_°C_per_s": "2.7e+12", "log10_rate_constant_per_s": {"rev-vdW-DF2": [-1.6, 0.9, 2.6], "r²SCAN+rVV10": [-3.0, -0.3, 1.6], "optB88-vdW": [-1.6, 0.9, 2.6], "RPBE": [-2.4, 0.2, 2.0], "range": [1.4, 1.2, 1.0], "range_without_RPBE": [1.4, 1.2, 1.0]}}}, "in_rev-vdW-DF2": {"apart": {"PF2*": "P to 2 Ir", "F*": "F to 1 Si", "PF*": "P to 2 Ir and 1 Si"}, "along_the_path": {"before": {"eV_against_the_top_on_the_structures_mesh": -0.38, "parting_F1–P2_Å": 1.6, "bonded": "P to 2 Ir"}, "top": {"eV_against_the_top_on_the_structures_mesh": 0.0, "parting_F1–P2_Å": 1.83, "bonded": "F to 1 Si; P to 2 Ir"}, "after": {"eV_against_the_top_on_the_structures_mesh": -1.29, "parting_F1–P2_Å": 3.13, "bonded": "F to 1 Si; P to 2 Ir"}}, "at_the_top": {"bonds_to_the_slab_Å": {"F1–Si(s)": [2.05], "P2–Ir(s)": [2.23, 2.27]}, "own_bonds_Å": {"F1–P2": 1.83, "P2–F3": 1.6}, "bader_charge_e": -0.19, "bader_charges_e": {"F1": -0.78, "P2": 1.38, "F3": -0.79}, "work_function_eV": {"clean": 4.95, "with_it": 4.99}, "d_band_centre_of_the_bonded_atoms_when_clean_eV": -2.11, "largest_move_of_a_slab_atom_Å": 0.31, "wavenumbers_cm-1": "183i 95 124 200 210 294 342 442 794", "structure_Å": "F1 0.00 0.00 1.85; P2 1.65 0.50 1.23; F3 1.96 1.41 2.50; Si(s) -0.97 0.24 0.05; Ir(s) 1.03 1.45 -0.69; Ir(s) 3.04 -0.48 -0.29"}}, "run_times": ["a search for a fragment's poses with the learned potential PET-MAD (99 atoms): 185 s on 16 vCPUs (AMD EPYC).", "a search for a step's saddles with the learned potential PET-MAD (99 atoms): 762 s on 16 vCPUs (AMD EPYC).", "rev-vdW-DF2 search for a saddle and its ends in our DFT code, with the learned potential PET-MAD choosing the steps (99 atoms): 476 s on 16 vCPUs (AMD EPYC).", "rev-vdW-DF2 relaxation of a slab in our DFT code (96 atoms): 55 s on 16 vCPUs (AMD EPYC).", "rev-vdW-DF2 single point on a slab in our DFT code, with a search for lower electronic states, 3 runs (96 to 99 atoms): 24 to 241 s each on 16 vCPUs (AMD EPYC).", "r²SCAN+rVV10 single point on a slab in our DFT code, with a search for lower electronic states, 2 runs (96 to 99 atoms): 126 to 144 s each on 16 vCPUs (AMD EPYC).", "optB88-vdW single point on a slab in our DFT code, with a search for lower electronic states, 2 runs (96 to 99 atoms): 24 to 29 s each on 16 vCPUs (AMD EPYC).", "RPBE single point on a slab in our DFT code, with a search for lower electronic states, 2 runs (96 to 99 atoms): 21 to 22 s each on 16 vCPUs (AMD EPYC).", "searches for saddles and their ends with a learned potential, and not DFT (99 atoms): 14 s on one shared H100.", "rev-vdW-DF2 force constants of an adsorbate by finite differences in our DFT code (99 atoms): 258 s on 16 vCPUs (AMD EPYC)."]}